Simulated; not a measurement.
{"formula": "LaIrGe", "space_group": "P2_13", "property": "Mössbauer parameters", "of": {"nucleus": "193Ir"}, "method": {"name": "r²SCAN", "program": "dft", "known_error": "These runs use's own PAW data, which differ from the ground state's."}, "notes": ["Spin–orbit coupling is left out, which can move the gradients at and beside Ir. In our tests it moved some heavy elements' by next to nothing, and Bi's in Bi₂Se₃ by over half."], "values": {"sites": {"Ir": {"isomer_shift_mm_per_s": 1.23, "quadrupole_splitting_mm_per_s": 4.74, "Vzz_1e21_V_per_m2": 30.7, "asymmetry": 0, "Vzz_axis": "along ⟨111⟩"}}}, "structure": {"cell": {"a": 6.508}, "sites": [["La", "4a", 0.1154, 0.1154, 0.1154], ["Ir", "4a", 0.8139, 0.8139, 0.8139], ["Ge", "4a", 0.4107, 0.4107, 0.4107]], "relaxed_in": "r²SCAN", "starting_structure": "a calculated one from the Alexandria database"}, "ground_state": {"method": "r²SCAN", "program": "dft", "energy_above_hull_meV_per_atom": 0, "magnetic_order": "none"}, "notes_on_the_results": {"notes": ["The parameters are for atoms at rest. Velocities are for the γ ray of 73 keV. The splitting has the sign of eQVzz, for the ground level's tabulated quadrupole moment Q of +751 mb (Stone, IAEA, INDC(NDS)-0833, 2021).", "By Löwdin's projections in the DFT code, Ir's d orbitals hold 8.13 electrons, and dxy + dx²−y² − (dxz + dyz)/2 − dz² is −0.22, with z along the axis of Vzz. These counts move charge from anions to cations, so they compare only between sites with like neighbours, and to about 0.03 electron. A positive imbalance makes Vzz more positive, but uneven p orbitals, which aren't counted, often outweigh it.", "The isomer shift is against Ir metal, from the density at the nucleus by a straight line that is fitted to the measured shifts of 7 sites. So few sites make the known error itself unsure, and five of them are complex ions, which we calculated in salts of our own choice."]}, "run_times": {"this_property": ["r²SCAN single point with electric field gradients (12 atoms, 686 k-points): 56 s on 4 vCPUs (Intel Xeon).", "r²SCAN single point with electric field gradients on a coarser k-mesh as a check (12 atoms, 432 k-points): 59 s on 4 vCPUs (Intel Xeon).", "r²SCAN single point (12 atoms, 432 k-points): 60 s on 4 vCPUs (Intel Xeon).", "Together these used 12 vCPU-minutes."]}}